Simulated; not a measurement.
{"formula": "Cr3RhTe8", "space_group": "R-3m", "property": "plasma frequency and Fermi velocity", "method": {"name": "r²SCAN+rVV10", "program": "The DFT code and BoltzTraP2 26.3.1", "known_error": "In our tests on 28 metals, its plasma frequencies missed the measured ones by 13% in the median and were mostly too high, most of all in the magnets Fe and FeSn, at 1.7 and 2.6 times the measured."}, "notes": ["BoltzTraP2 interpolated the bands from 1305 irreducible k-points. The sums over the Fermi surface are at 300 K, without spin–orbit coupling. The plasma frequency is Drude's, unscreened. All electrons are taken to have one mean free path λ, which isn't calculated. Correlations that make electrons heavier are left out.", "These are the figures of the magnetic order that is given, and can change much with that order.", "The remaining notes are on the crystal's structure and ground state.", "r²SCAN+rVV10 can give a metal moments that are too large, or that the real one lacks, and can choose the wrong order."], "structure": {"cell": {"a": 7.532, "c": 19.215}, "sites": [["Cr", "9d", 0.5, 0, 0.5], ["Rh", "3b", 0, 0, 0.5], ["Te", "6c", 0, 0, 0.2495], ["Te", "18h", 0.1651, 0.8349, 0.5817]], "relaxed_in": "r²SCAN+rVV10", "starting_structure": "a calculated one from the Alexandria database"}, "values": {"plasma_frequency_eV": 3.3, "rms_fermi_velocity_1e5_m_per_s": 5.06, "resistivity_times_mean_free_path_1e-16_ohm_m2": 24.2, "lowest_plasma_frequency_eV": 2.53, "highest_plasma_frequency_eV": 3.62, "resistivity_times_mean_free_path_along_best_axis_1e-16_ohm_m2": 19.8, "resistivity_times_mean_free_path_along_worst_axis_1e-16_ohm_m2": 44.4, "spin_polarisation_of_current_percent": 14}, "ground_state": {"method": "r²SCAN+rVV10", "program": "dft", "energy_above_hull_meV_per_atom": 67, "magnetic_order": "ferromagnetic"}, "notes_on_the_results": {"notes": ["The plasma frequency is 3.62 eV in the ab plane and 2.53 along c, with a root mean square of 3.30.", "The resistivity times λ is 19.8 × 10⁻¹⁶ Ω m² in the ab plane and 44.4 along c, with a harmonic mean of 24.2.", "The mean plasma frequency is 2.49 eV for the majority spin and 2.16 eV for the minority spin, which add in squares. In these sums the two spins have 0.25 and 0.17 states per eV and atom, with root-mean-square velocities of 4.97 and 5.19 × 10⁵ m/s. With one relaxation time, the current's spin polarisation is 14%, in favour of the majority spin.", "The remaining notes are on the crystal's structure and ground state.", "The crystal's relaxation began in space group C2/m with 12 atoms in the primitive cell, and ended within 0.03 Å of the higher symmetry of space group R-3m."]}, "run_times": {"this_property": ["r²SCAN+rVV10 single point with band energies, 9 runs (12 atoms, 384 k-points, spin-polarised): from 31 s (bands at 68 k-points) to 2.3 min (bands at 320 k-points) on 16 vCPUs, summing to 11 min.", "BoltzTraP2, band interpolation and Boltzmann transport, 4 runs (12 atoms): from 6 s (10 bands, 68 irreducible k-points) to 11 s (11 bands, 1,305 irreducible k-points) on 4 vCPUs (AMD EPYC), summing to 29 s.", "Together these used 3.1 vCPU-hours."]}}